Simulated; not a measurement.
{"formula": "KY3F10", "space_group": "Fm-3m", "property": "large polarons", "method": {"name": "r²SCAN, by Fröhlich's model and Feynman's solution of it, from the band masses, the Born charges and the vibrations at Γ", "program": "dft", "known_error": "In our tests on six simple semiconductors and halides, the electrons' coupling lay within 20% of the value that follows from measurements in five (listed by Devreese, arXiv:cond-mat/0004497) and was half of it in CuCl (whose measured phonon we took from memory), and holes, edges of d or f bands and compounds of Pb, Bi or Po weren't tested."}, "notes": ["Masses are in electron masses, at the polar phonons' energy from each band edge, and α is the Fröhlich coupling. The model leaves out short-range forces, which can trap a carrier whatever its α.", "The remaining notes are on the crystal's structure and ground state.", "The gap of a halide in r²SCAN is typically 25 to 35% too narrow, by our tests."], "caution": "Some of these results are doubtful; see the notes after them.", "structure": {"cell": {"a": 11.54}, "sites": [["K", "8c", 0.25, 0.25, 0.25], ["Y", "24e", 0.2599, 0, 0], ["F", "32f", 0.3879, 0.3879, 0.3879], ["F", "48h", 0, 0.1659, 0.1659]], "relaxed_in": "r²SCAN", "starting_structure": "a measured one from the Crystallography Open Database"}, "values": {"electron_frohlich_coupling": 5.8, "electron_polaron_binding_meV": null, "electron_polaron_mass_m_e": null, "hole_frohlich_coupling": 16.1, "hole_polaron_binding_meV": null, "hole_polaron_mass_m_e": null, "mean_longitudinal_polar_phonon_meV": 49}, "ground_state": {"method": "r²SCAN", "program": "dft", "energy_above_hull_meV_per_atom": 0, "magnetic_order": "none"}, "notes_on_the_results": {"notes": ["ε∞ is 2.34 and ε₀ is 9.41, and 1/ε∞ − 1/ε₀, as a mean over directions, is 0.321. The longitudinal polar modes that screen most lie between 24 and 69 meV.", "Electrons, at Γ: the conductivity mass is 1.1, and α uses ⟨√m⟩² = 1.1. Summed over the polar modes, α is 5.80, and with a mean phonon of 49 meV the length √(ħ/2mω) is 8.5 Å. The polaron is bound by 313 meV, and its mass is 6.6. The polaron's binding and mass count as no value, since so strongly coupled a carrier may well trap itself and hop, which a large polaron's model doesn't describe.", "Holes, at Γ: the conductivity mass is 9.3, and α uses ⟨√m⟩² = 8.5, over 3 bands. Summed over the polar modes, α is 16.11, and with a mean phonon of 49 meV the length √(ħ/2mω) is 3.0 Å. The polaron is bound by 1480 meV, and its mass is 12000. The bands' mixing, which is left out, would make the polaron heavier. By direction and band, the masses run from about 4.5 to 28 or more, so one mass stands for them only roughly. The polaron's binding and mass count as no value, since so strongly coupled a carrier may well trap itself and hop, which a large polaron's model doesn't describe."]}, "run_times": {"this_property": ["r²SCAN DFPT Γ-point phonons, permittivity and Born charges with their ground state (28 atoms, 3×3×3 k-mesh, further k-points of its own for the field's response): 38 s on 16 vCPUs (AMD EPYC).", "r²SCAN single point with band energies (28 atoms, 3×3×3 k-mesh, bands at 49 k-points): 8 s on 16 vCPUs (AMD EPYC).", "Together these used 12 vCPU-minutes."]}}